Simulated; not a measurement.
{"formula": "Ga4AlSb5", "space_group": "R3m", "property": "point defect", "of": {"defect": "Si on Al's site"}, "method": {"name": "r²SCAN+rVV10 supercell at one k-point, searched from several starting structures in PBEsol, corrected for its size, and set against HSE06's band edges", "program": "VASP 6.6.1, with our DFT code for the band edges and the permittivity, and pydefect 0.10.1 for the correction", "known_error": "Twenty donors' levels were 0.15 eV from measured ones on average, but the seven deeper than 0.1 eV were 0.4 off and the worst 1.4; formation energies were 0.5 eV off for Schottky and Frenkel pairs, nearly all in halides, and a like calculation of neutral oxygen vacancies was 0.8 eV off."}, "notes": ["Charges from +1 to −1 were calculated, in a supercell of 70 atoms whose images lie 11.4 Å apart. There, at one mean-value k-point, away from Γ, VASP relaxed eleven defect structures with PBEsol, and then, with r²SCAN+rVV10, the best at each charge that the defect held. A relaxation stops, often at its first step in the second functional, once it is predicted to gain under 4 meV more in the first or 8 meV in the second, and that gain is counted. One that runs out of steps may have up to 50 meV left. The size correction (after Kumagai and Oba) uses a static permittivity of 15.0 to 15.2 by axis.", "Only the nearest neighbours are listed, so longer bonds may be left out.", "The remaining notes are on the crystal's structure and ground state.", "Without spin–orbit coupling, a narrow gap in r²SCAN+rVV10 of a compound of Sb, Te, Hg or Tl can be too wide as well as too narrow.", "With spin–orbit coupling a gap in r²SCAN+rVV10 is usually too narrow, so it needn't be nearer the real one than the gap without."], "structure": {"cell": {"a": 4.325, "c": 52.961}, "sites": [["Ga", "3a", 0, 0, 0], ["Ga", "3a", 0, 0, 0.2004], ["Ga", "3a", 0, 0, 0.3998], ["Ga", "3a", 0, 0, 0.6002], ["Al", "3a", 0, 0, 0.8], ["Sb", "3a", 0, 0, 0.0499], ["Sb", "3a", 0, 0, 0.2503], ["Sb", "3a", 0, 0, 0.4498], ["Sb", "3a", 0, 0, 0.6501], ["Sb", "3a", 0, 0, 0.8504]], "relaxed_in": "r²SCAN+rVV10", "starting_structure": "a guess, made by putting other elements into another crystal's structure, and relaxing or resizing it with learned potentials"}, "values": {"host_band_gap_eV": 0.96, "stable_charges": [1, 0], "transition_levels": [{"charges": "+1/0", "above_valence_band_eV": 0.96, "below_conduction_band_eV": 0.0, "kind": "shallow donor"}], "formation_energy_with_fermi_level_at_valence_band_top_eV": {"+1": 0.28, "0": 1.24, "-1": 2.57}, "formation_energy_with_fermi_level_in_mid_gap_eV": 0.76, "growth_for_these_energies": {"favours_the_defect": "most", "chemical_potentials_from_elements_at_0_K_eV": {"Si": 0.0, "Al": -0.47}, "in_equilibrium_with": ["elemental Sb", "elemental Si", "solid AlSb from the Materials Project"]}}, "ground_state": {"method": "r²SCAN+rVV10", "program": "our DFT code", "energy_above_hull_meV_per_atom": 1, "magnetic_order": "none"}, "notes_on_the_results": {"notes": ["Aligned by the mean electrostatic potential, HSE06's valence-band top lies 0.15 eV below r²SCAN+rVV10's, and its conduction-band bottom 0.21 eV above r²SCAN+rVV10's, whose gap is 0.60 eV with the supercell's settings. These values leave out spin–orbit coupling, which narrows the ground state's gap by 0.21 eV. Unless it is said below, a deep level stays put while those edges move, so its depth changes by that edge's shift.", "The level (+1/0) is shallow: no deeper state of its electron was found by a search that began in PBEsol, and a hydrogen-like model with a calculated band mass of 0.078 free-electron masses binds it by under 0.01 eV. No negative state was found to be stable in the gap (though the crossing (+1/−1) lies only 0.18 eV inside the conduction band).", "At a charge of +1, it has 4 Sb at 2.60 to 2.63 Å, where Al had 4 Sb at 2.66 Å.", "At a charge of −1 it or the atoms near it can rearrange, but the best such structure that was found misses being stable by 0.37 eV where it comes nearest: it has 3 Sb at 2.62 to 2.65 Å and 2 Al at 3.00 to 3.03 Å, where Al had 4 Sb at 2.66 Å (of which 1 Sb is now 4.04 Å away), and lies 1.7 Å off the site.", "At a charge of −1 the extra electrons spread widely from each of the search's usual starting structures that settled in PBEsol, whose conduction band lies too low. So four distorted starting structures were relaxed again at a k-point where that band lies 0.47 eV higher. The lowest structure that kept those electrons localised was relaxed in r²SCAN+rVV10 at the usual k-point, and kept them there too."]}, "run_times": {"this_property": ["Our DFT code, r²SCAN single point, 2 runs (10 atoms): 9 s (49 k-points) and 15 s (169 k-points) on 4 vCPUs (AMD EPYC).", "Our DFT code, r²SCAN single point with band energies, 3 runs (10 atoms, 100 k-points): from 14 s (bands at 7 k-points) to 27 s (bands at 55 k-points) on 4 vCPUs (AMD EPYC), summing to 57 s.", "Our DFT code, HSE06 single point with band energies (10 atoms, 64 k-points, bands at 2 k-points): 2.0 min on 16 vCPUs (AMD EPYC).", "Our DFT code, r²SCAN DFPT Γ-point phonons, permittivity and Born charges with their ground state (10 atoms, 169 k-points, further k-points of its own for the field's response): 4.4 min on 16 vCPUs (AMD EPYC).", "pydefect, finite-size charge corrections, 11 runs: 2 s each on 4 vCPUs (AMD EPYC), summing to 22 s.", "Its runs, timed or not, include those on the perfect crystal, and any on an element, but not those behind its hull of competing phases."]}}